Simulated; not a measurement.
{"formula": "Hg3CdS4", "space_group": "Pmn2_1", "property": "point defect", "of": {"defect": "interstitial H"}, "method": {"name": "HSE06 supercell at one k-point, with the atoms held where r²SCAN+rVV10 left them after a search in PBEsol, and corrected for its size", "program": "VASP 6.6.1, with our DFT code for the band gap and the permittivities, and pydefect 0.10.1 for the correction", "known_error": "Hydrogen's levels were 0.09 eV from measured ones on average in eight semiconductors."}, "notes": ["Charges from +1 to −1 were calculated, in a supercell of 48 atoms whose images lie 9.9 Å apart. There, at one mean-value k-point, away from Γ, VASP relaxed twelve defect structures with PBEsol, and then, with r²SCAN+rVV10, the best at each charge that the defect held. A relaxation stops, often at its first step in the second functional, once it is predicted to gain under 4 meV more in the first or 8 meV in the second, and that gain is counted. One that runs out of steps may have up to 50 meV left. The size correction (after Kumagai and Oba) uses a static permittivity of 15.6 to 16.8 by axis, from our DFT code's perturbation theory with r²SCAN. That functional gives this crystal a direct gap of only 0.31 eV, so the permittivity is a rough one, from a coarse k-mesh that avoids the points of high symmetry.", "A shallow level's depth isn't the hybrid's own, since the model takes its mass and permittivity from the study in r²SCAN."], "caution": "Some of these results are doubtful; see the notes after them.", "structure": {"cell": {"a": 8.323, "b": 7.209, "c": 6.791}, "sites": [["Hg", "2a", 0, 0.1672, 0], ["Hg", "4b", 0.2497, 0.3333, 0.4999], ["Cd", "2a", 0, 0.8327, 0.4997], ["S", "2a", 0, 0.1641, 0.6231], ["S", "2a", 0, 0.8332, 0.1262], ["S", "4b", 0.2486, 0.6673, 0.6229]], "relaxed_in": "r²SCAN+rVV10", "starting_structure": "a calculated one from the Alexandria database"}, "values": {"host_band_gap_eV": 0.89, "stable_charges": [1, 0], "transition_levels": [{"charges": "+1/0", "above_valence_band_eV": 0.89, "below_conduction_band_eV": 0.0, "kind": "shallow donor"}]}, "ground_state": {"method": "r²SCAN+rVV10", "program": "our DFT code", "energy_above_hull_meV_per_atom": 36, "magnetic_order": "none"}, "notes_on_the_results": {"notes": ["VASP then ran HSE06 on two of the defect's structures and on the perfect cell, with the atoms held. Those are the states that were stable in r²SCAN or might become so, and the hybrid hasn't tested any other charge. The valence-band top is the perfect cell's highest level, moved by r²SCAN's step from its k-point to the true top, and the gap of 0.9 eV is HSE06's by our DFT code. These values leave out spin–orbit coupling, which narrows the ground state's gap by 0.04 eV.", "As the Fermi level rises through the gap, the defect's charge goes from +1 to 0. (+1/0) is shallow: no deeper state of its electron was found, and a hydrogen-like model with a calculated band mass of 0.076 free-electron masses binds it by under 0.01 eV. No negative state was found to be stable in the gap.", "Counting from the valence-band top, the study from r²SCAN+rVV10's energies, in the same gap, has (+1/0) shallow, under 0.01 eV from the conduction-band bottom by a hydrogen-like model.", "At a charge of +1, it has 1 S at 1.36 Å.", "In HSE06 some of the charge is in a band at a charge of 0, so that state is left out.", "These further numbers aren't settled. A state at a charge of 0 isn't counted, since some of the charge is in a band. If it is counted, then by HSE06's own states, at +1 and 0, (+1/0) lies 1.22 eV inside the conduction band. The energy of so spread an electron depends on the cell. At its one k-point, the perfect crystal's lowest empty level lies 1.42 eV above the conduction-band bottom, and the electron gains up to 0.11 eV by exchange with itself.", "Only its likeliest places were calculated, so a lower one may have been missed. With so narrow a gap in r²SCAN the bands are far from parabolic, so the band mass is rough, and so is a shallow level's depth. Only the nearest neighbours are listed, so longer bonds may be left out.", "Another form of this crystal is 1 meV per atom lower, so this one may be unstable to a distortion that this supercell can't hold.", "The remaining notes are on the crystal's structure and ground state.", "In r²SCAN+rVV10, a gap as narrow as this crystal's is often half the real one, or less."]}, "run_times": {"this_property": ["Our DFT code, r²SCAN single point, 2 runs (16 atoms): 17 s (24 k-points) and 50 s (96 k-points) on 4 vCPUs (AMD EPYC).", "Our DFT code, r²SCAN single point with band energies (16 atoms, 72 k-points, bands at 93 k-points): 28 s on 16 vCPUs (AMD EPYC).", "Our DFT code, r²SCAN single point with band energies (16 atoms, 72 k-points, bands at 4 k-points): 35 s on 4 vCPUs (AMD EPYC).", "Our DFT code, HSE06 single point (16 atoms, 54 k-points): 2.0 min on 32 vCPUs (AMD EPYC).", "Our DFT code, r²SCAN single point with band energies (16 atoms, 54 k-points, bands at 4 k-points): 30 s on 4 vCPUs (AMD EPYC).", "Our DFT code, r²SCAN DFPT permittivity and Born charges with their ground state (16 atoms, 24 k-points): 4.3 min on 16 vCPUs (AMD EPYC).", "Our DFT code, r²SCAN DFPT Γ-point phonons with their ground state (16 atoms, 24 k-points): 37 min on 16 vCPUs (AMD EPYC).", "pydefect, finite-size charge corrections, 13 runs: 2 to 3 s each on 4 vCPUs, summing to 27 s.", "Its runs, timed or not, include those on the perfect crystal, and the semilocal search for the defect's structures."]}}